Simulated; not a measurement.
{"formula": "BaPr2ZnO5", "space_group": "I4/mcm", "property": "electronic permittivity and Born charges", "method": {"name": "HSE06 perturbation theory, with the ions held, on the structure from r²SCAN", "program": "our DFT code", "known_error": "In our tests of HSE06 on 19 crystals without moments, the electronic permittivity was typically 2% from the measured one, and at worst 35% too low, but no tested crystal had 4f in the core."}, "notes": ["The indices and the reflectance, at normal incidence, hold well below the gap and above the vibrations, and the polarisability is by Clausius and Mossotti's relation. A single permittivity is a mean over directions, and the single index and the reflectance follow from the mean electronic permittivity. The principal indices are listed lowest first, and the birefringence is their spread.", "Tensors have x along a and y in the plane of a and b, and a Born tensor is that of the atom at its site's listed position, with a row for each direction of the field. An element's sites are numbered in the structure's order.", "The structure's stability wasn't tested in HSE06.", "The remaining notes are on the crystal's structure and ground state.", "Pr is calculated as trivalent, with its 4f electrons held in the core, so their moment and levels are left out. Its PAW file is pslibrary's, regenerated with an added f projector that was set by agreement with VASP.", "Pr's filled 4f level can really lie above the anions' bands, and narrow the gap greatly.", "The gap in r²SCAN is usually too narrow, unless a real 4f level lies inside it."], "structure": {"cell": {"a": 6.831, "c": 11.589}, "sites": [["Ba", "4a", 0, 0, 0.25], ["Pr", "8h", 0.1724, 0.6724, 0], ["Zn", "4b", 0, 0.5, 0.25], ["O", "4c", 0, 0, 0], ["O", "16l", 0.144, 0.644, 0.3677]], "relaxed_in": "r²SCAN", "starting_structure": "a calculated one from the Open Quantum Materials Database"}, "values": {"electronic_permittivity": 4.17, "refractive_index": 2.04, "principal_refractive_indices": [2.027, 2.05, 2.05], "birefringence": 0.023, "reflectance_below_the_gap": 0.117, "electronic_polarisability_Å3_per_formula_unit": 16.6, "electronic_permittivity_tensor": [[4.2, 0, 0], [0, 4.2, 0], [0, 0, 4.11]], "born_charges_e": [{"site": "Ba", "mean": 2.71, "tensor": [[2.53, 0, 0], [0, 2.53, 0], [0, 0, 3.06]]}, {"site": "Pr", "mean": 3.96, "tensor": [[4.2, 0.22, 0], [0.22, 4.2, 0], [0, 0, 3.48]]}, {"site": "Zn", "mean": 2.02, "tensor": [[1.72, 0, 0], [0, 1.72, 0], [0, 0, 2.63]]}, {"site": "O1", "mean": -2.63, "tensor": [[-2.93, 0.16, 0], [-0.16, -2.93, 0], [0, 0, -2.02]]}, {"site": "O2", "mean": -2.51, "tensor": [[-2.43, -0.21, -0.29], [-0.21, -2.43, -0.29], [-0.24, -0.24, -2.66]]}]}, "ground_state": {"method": "r²SCAN", "program": "our DFT code", "energy_above_hull_meV_per_atom": 0, "magnetic_order_without_4f_moments": "none"}, "run_times": {"this_property": ["Our DFT code, HSE06 single point (18 atoms, 16 k-points): 47 s on 16 vCPUs (AMD EPYC).", "Our DFT code, HSE06 DFPT permittivity and Born charges with their ground state (18 atoms, 16 k-points): 3.7 min on 16 vCPUs (AMD EPYC).", "Together these used 72 vCPU-minutes."]}}